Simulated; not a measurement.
{"formula": "Sr2BN2Cl", "space_group": "Pnma", "property": "surface energy and band edges", "of": {"face": "(1 0 1)", "termination": "Sr, with N at 0.71 Å, Cl at 1.43 Å and B at 2.02 Å beneath it as cut"}, "method": {"name": "r²SCAN on a slab, with HSE06 for the band edges that are marked so", "program": "dft", "known_error": "In our tests on ten faces, ionisation energies were on average 0.4 eV off in HSE06 and 0.8 in r²SCAN, and up to 1.1 and 1.7 too low (MgO), and seven faces' affinities 0.3 and 0.4 eV off on average, and up to 0.9 and 1.2; the surface energy is untested."}, "notes": ["The band edges are the crystal's own, and leave out the face's states in the gap.", "The cut isn't flat, but goes round some atoms.", "The cut breaks 12.4 Sr–Cl (3.12 Å) and 6.2 Sr–N (2.58 to 2.72 Å) bonds per nm², besides 3.1 Sr–B (2.95 Å) contacts, for the two new faces together.", "The slab is bare and stoichiometric. A learned potential (PET-OMat) chose its cut and starting positions, from which r²SCAN relaxed it, with its middle held. A reconstruction may have been missed.", "The remaining notes are on the crystal's structure and ground state.", "The gap in r²SCAN is typically 20 to 30% too narrow, by our tests."], "caution": "Some of these results are doubtful; see the notes after them.", "structure": {"cell": {"a": 12.43, "b": 4.177, "c": 9.222}, "sites": [["Sr", "4c", 0.0876, 0.25, 0.1171], ["Sr", "4c", 0.1703, 0.25, 0.5596], ["B", "4c", 0.3338, 0.25, 0.3285], ["N", "4c", 0.2856, 0.25, 0.199], ["N", "4c", 0.3773, 0.25, 0.4624], ["Cl", "4c", 0.4376, 0.25, 0.8549]], "relaxed_in": "r²SCAN", "starting_structure": "a measured one from the Crystallography Open Database", "slab": {"atoms": 72, "thickness_A": 22.2, "surface_cell": {"a": 4.18, "b": 15.48, "gamma": 90.0}}}, "values": {"surface_energy_J_per_m2": 0.65, "ionisation_energy_eV": 3.15, "electron_affinity_eV": -0.06, "ionisation_energy_hse06_eV": 3.64, "electron_affinity_hse06_eV": -0.25, "gap_at_face_eV": 1.46, "filled_surface_states_above_valence_top_eV": 0.24, "empty_surface_states_below_conduction_bottom_eV": 1.51, "tensile_surface_stress_averaged_over_directions_N_per_m": 0.1, "outer_atoms_move_out_from_slab_middle_A": {"Sr": -0.54}}, "ground_state": {"method": "r²SCAN", "program": "dft", "energy_above_hull_meV_per_atom": 0, "magnetic_order": "none"}, "notes_on_the_results": {"notes": ["Relaxing moves Sr atoms by up to 1.3 Å, so the values are of a face that has rearranged, and may no longer end as it was cut.", "The lowest of the face's empty states lies only 1.45 eV under the vacuum level, and so may reach well outside the face."]}, "run_times": {"this_property": ["The learned potential PET-OMat, first guess at the structure, which DFT may not use (24 atoms): 9 s on 4 vCPUs (AMD EPYC).", "The learned potential PET-OMat, screening and relaxations of candidate slabs, 3 runs (at most 128 atoms): from 3.5 min (1 face) to 12 min (12 faces) on 16 vCPUs, summing to 20 min.", "r²SCAN relaxation in a fixed cell (24 atoms, 8 k-points, cell with vacuum, 5 steps): 31 s on 4 vCPUs (Intel Xeon 6975P-C).", "r²SCAN single point, 2 runs (24 atoms): 25 s (30 k-points) and 34 s (15 k-points, cell with vacuum) on 4 vCPUs (Intel Xeon).", "r²SCAN relaxation in a fixed cell, 5 runs (cell with vacuum): from 30 s (48 atoms, 4 k-points, 5 steps) to 1.7 min (48 atoms, 8 k-points, 16 steps) on 16 vCPUs (AMD EPYC), summing to 4.7 min.", "r²SCAN single point, 5 runs (cell with vacuum): from 18 s (48 atoms, 5 k-points) to 37 s (72 atoms, 10 k-points) on 16 vCPUs (AMD EPYC), summing to 1.9 min.", "r²SCAN single point, 5 runs: from 12 s (24 atoms, 6 k-points, cell with vacuum) to 32 s (48 atoms, 3 k-points, cell with vacuum) on 4 vCPUs (AMD EPYC), summing to 1.8 min.", "r²SCAN single point with band energies, 3 runs (cell with vacuum): from 50 s (48 atoms, 15 k-points, bands at 21 k-points) to 80 s (72 atoms, 10 k-points, bands at 21 k-points) on 16 vCPUs (AMD EPYC), summing to 3.3 min.", "r²SCAN single point with band energies, 2 runs (24 atoms, bands at 1 k-point): 15 s (12 k-points) and 16 s (20 k-points) on 4 vCPUs (AMD EPYC).", "HSE06 single point with band energies (24 atoms, 12 k-points, bands at 1 k-point): 16 s on 16 vCPUs (AMD EPYC).", "HSE06 single point, 3 runs (cell with vacuum): from 23 s (24 atoms, 6 k-points) to 78 s (48 atoms, 3 k-points) on 16 vCPUs (AMD EPYC), summing to 2.6 min.", "Together these used 9.0 vCPU-hours.", "These runs were for 3 cuts of its faces together."]}}